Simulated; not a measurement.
{"formula": "La2Ni2Ag", "space_group": "P4/mbm", "property": "Bader charges", "method": {"name": "r²SCAN, with Bader's analysis of the density", "program": "our DFT code", "known_error": "In our tests on over 100 crystals, our DFT code's and VASP's mean charges of an element differed by 0.01 e in the median, and by about 0.3 e at most, in perchlorates, where our DFT code's match a calculation with all the electrons."}, "notes": ["A Bader charge is not an oxidation state: in a salt it's usually smaller, and in an alloy it also counts how the atoms share the space.", "Our own script averages the atoms' charges, and gives any maximum of the density on a bond between two like atoms of a non-metal or metalloid to those atoms.", "Electrons between the atoms, as in an electride, count as an atom's unless the density has a maximum there."], "values": {"mean_charges_e": {"La": 1.29, "Ni": -0.9, "Ag": -0.78}, "mean_basin_volumes_Å3": {"La": 22.3, "Ni": 19.0, "Ag": 25.9}}, "structure": {"cell": {"a": 7.537, "c": 3.818}, "sites": [["La", "4g", 0.1796, 0.6796, 0], ["Ni", "4h", 0.3846, 0.8846, 0.5], ["Ag", "2b", 0, 0, 0.5]], "relaxed_in": "r²SCAN", "starting_structure": "a calculated one from the Open Quantum Materials Database"}, "ground_state": {"method": "r²SCAN", "program": "our DFT code", "energy_above_hull_meV_per_atom": 29, "magnetic_order": "none"}, "notes_on_the_results": {"notes": ["The remaining notes are on the crystal's structure and ground state.", "The crystal lies 29 meV per atom above another structure of this formula, one from Alexandria in space group Cmmm."]}, "run_times": {"this_property": ["Our DFT code, r²SCAN single point with Bader charges (10 atoms, 400 k-points): 34 s on 4 vCPUs (AMD EPYC)."]}}